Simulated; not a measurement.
{"fragment": "CCHCHCHC", "formula": "C5H3", "face": "Ru(10-15)", "about": "Part of a network of reactions for the thermal atomic layer deposition of Ru on itself. The slab was cut from the crystal at rev-vdW-DF2's lattice (a = 2.711, c = 4.276 Å), and is 7.2 Å thick, with its lowest 50% of atoms held. It has narrow (0001) terraces, between steps of both close-packed sorts. In rev-vdW-DF2's tests of this slab with Cl, CO and an adatom, a finer k-mesh than the energies' moved an energy of adsorption by up to 0.01 eV (0.6%), a wider cell (where the site was the same) by 0.01 eV (0.6%), and more held layers by 0.13 eV (7.0%), where the percentages are of those energies' mean size.", "method": "Plane-wave PAW DFT. rev-vdW-DF2 made the structures and vibrations, from starts that learned potentials proposed, and r²SCAN+rVV10, optB88-vdW and RPBE are single points on those structures. optB88-vdW is close kin to rev-vdW-DF2, so their agreement shows little, and RPBE has no dispersion, so it binds large fragments too weakly. A star marks what is adsorbed. Each fragment is alone in its cell on a clean face, where a film that grows is crowded and rough. Energies are electronic, with no zero-point energy unless they say so. The slab is Ru80, with its lowest 40 atoms held, in a cell of 1.35 nm² by 22.5 Å, with a dipole correction. Its k-mesh is 2×2 shifted for structures and 3×3 for energies, which are extrapolated from a Gaussian smearing of 0.2 eV. Each energy had a search for lower electronic states. rev-vdW-DF2's also tested for a magnet, and the other methods have spin only where it found one. Free molecules and solids were relaxed in rev-vdW-DF2 too, in cells and meshes of their own, and each method has one cutoff for them and the slab. Atoms count as bonded within 1.22 times the sum of their covalent radii plus 0.1 Å, and hollows of different stacking aren't told apart. Wavenumbers are with the slab held still, so by the reduced mass the stretch of a bond to one of its atoms is too low, by up to about half where that atom is much the lighter.", "search": "The learned potential PET-MAD relaxed 112 starts, which were made by docking it at random sites. It then tried 96 changes to the lowest. Another learned potential relaxed 144 more starts. DFT relaxed 3 of the proposed structures.", "known_errors": ["Against 9 binding energies of H, O and small molecules on Ru, Rh and Ir, derived from measurements, the mean absolute error was 0.33 eV (29% of the mean size) in rev-vdW-DF2, 0.49 (43%) in r²SCAN+rVV10, 0.33 (29%) in optB88-vdW and 0.29 (25%) in RPBE. In rev-vdW-DF2, all of them were too strong. RPBE's error is mostly that of NH₃ and two alkanes, which it binds too weakly or not at all. In rev-vdW-DF2, 7 differences between them of over 0.2 eV (0.61 on average) were 25% off, and 100% had the right sign. So rev-vdW-DF2 missed our pass mark (0.2 eV and 25%, with differences under 50% off and 85% right in sign). Trends between faces are barely tested. No measured case had a halogen, a precursor or a large ligand, or was on Mo or a compound.", "A random 75 early fragments were searched again, about three times as hard and from another seed. In rev-vdW-DF2 that found a state over 0.1 eV lower (3% of a mean formation energy) in 6 of them, by at most 0.8 eV. The larger ones among them had had about 50 to 65 starts on PET-MAD, where later ones have 112."], "first_starts_that_became_something_else_on_PET-MAD": {"cyclo[CCCHCHCH]*": 3, "CHCHC* + CHC*": 2, "CHCCHCHC*": 1, "CCHCHCC* + H*": 1, "others": 1}, "formation_energy_eV": {"reaction": "5 CH4(g) → CCHCHCHC* + 8.5 H2(g)", "rev-vdW-DF2": 3.4, "r²SCAN+rVV10": 3.89, "optB88-vdW": 3.62, "RPBE": 5.37, "range": "1.97 eV, 48% of their mean size (0.49 eV without RPBE)", "signs": "agree"}, "in_rev-vdW-DF2": {"bonded": "C to 3 Ru (×2); C to 1 Ru (×3)", "bonds_to_the_slab_Å": {"C1–Ru(s)": [2.02, 2.05, 2.06], "C2–Ru(s)": [2.47], "C4–Ru(s)": [2.18], "C6–Ru(s)": [2.47], "C8–Ru(s)": [2.02, 2.05, 2.06]}, "own_bonds_Å": {"C1–C2": 1.44, "C2–H3": 1.1, "C2–C4": 1.45, "C4–H5": 1.09, "C4–C6": 1.45, "C6–H7": 1.1, "C6–C8": 1.44}, "bader_charge_e": -1.16, "bader_charges_e": {"C1": -0.47, "C2": -0.13, "H3": 0.05, "C4": -0.12, "H5": 0.05, "C6": -0.13, "H7": 0.05, "C8": -0.47}, "work_function_eV": {"clean": 4.87, "with_it": 4.54}, "d_band_centre_of_the_bonded_atoms_when_clean_eV": -1.5, "largest_move_of_a_slab_atom_Å": 0.14, "wavenumbers_cm-1": "183 241 245 327 366 425 445 458 501 557 688 720 783 870 907 1049 1117 1135 1272 1319 1351 2931 2933 3059", "poses_and_their_eV_above_it_on_the_structures_mesh": [["C to 3 Ru (×2); C to 1 Ru (×3)", 0.0], ["C to 4 Ru (×2); C to 1 Ru (×2)", 0.32], ["C to 3 Ru; C to 1 Ru (×3); C to 4 Ru", 0.44]], "structure_Å": "C1 0.00 0.00 -0.02; C2 0.88 -0.04 1.12; H3 0.90 0.83 1.81; C4 1.43 -1.26 1.65; H5 1.93 -1.21 2.63; C6 1.16 -2.58 1.12; H7 1.36 -3.42 1.81; C8 0.30 -2.81 -0.02; Ru(s) 0.15 1.37 -1.50; Ru(s) 0.44 -1.37 -1.48; Ru(s) -1.95 -0.24 -0.62; Ru(s) 2.75 -1.12 -0.07; Ru(s) 0.75 -4.12 -1.50; Ru(s) -1.65 -2.99 -0.62"}, "run_times": ["a search for a fragment's poses with the learned potential PET-MAD (88 atoms): 646 s on 16 vCPUs (AMD EPYC).", "relaxations with a learned potential, and not DFT (88 atoms): 30 s on one shared H100.", "rev-vdW-DF2 relaxation of a slab, 4 runs (80 to 88 atoms): 45 to 114 s each on 16 vCPUs (AMD EPYC).", "rev-vdW-DF2 single point on a slab, with a search for lower electronic states, 3 runs (80 to 88 atoms): 29 to 416 s each on 16 vCPUs (AMD EPYC).", "r²SCAN+rVV10 single point on a slab, with a search for lower electronic states, 2 runs (80 to 88 atoms): 156 to 1,359 s each on 16 vCPUs (AMD EPYC, Intel Xeon).", "optB88-vdW single point on a slab, with a search for lower electronic states, 2 runs (80 to 88 atoms): 54 to 71 s each on 16 vCPUs (AMD EPYC).", "RPBE single point on a slab, with a search for lower electronic states, 2 runs (80 to 88 atoms): 37 to 63 s each on 16 vCPUs (AMD EPYC).", "rev-vdW-DF2 force constants of an adsorbate by finite differences in the DFT code, 2 runs (88 atoms): 526 to 617 s each on 16 vCPUs (AMD EPYC)."]}